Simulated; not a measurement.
{"formula": "CrO(PO4)", "space_group": "Pnma", "property": "orbital make-up of the electronic states", "method": {"name": "r²SCAN+U (U = 1 eV on Cr), with Löwdin's projections of the states", "program": "our DFT code", "known_error": "In our tests on eleven compounds of Cr to Ni, VASP's U, which acts on other orbitals than our DFT code's, gave the d states 1 to 9 points more of the valence edge, in one made the lowest empty state another band's, and moved the d states' centre up by up to 0.4 eV and the anion's p down by up to 0.6 in the five where those were compared, while another choice of orbitals often changes a share by 10 to 60% of itself."}, "notes": ["Our DFT code projects the states on free atoms' orbitals, made orthogonal by Löwdin's method, and our own script averages over energy, so counts and shares are approximate.", "A shell's centre is the mean energy of the middle 80% of its filled states, over all its element's atoms, and its marks are the means around their 10% and 90% points. Its count includes its share of the bonds, so a formally empty shell has one too.", "What a shell has below the lowest energy that is counted, as in the 2s bands of N, O and F, is left out, so its count can be short.", "Energies are from the valence-band top, and states are counted down to −12 eV. A shell may have gaps between its marks, so its centre is a mean and needn't be a level. Weight in a distant band can pull a mark far out, and the centre too.", "The U lowers the filled states of the shell that it acts on and raises the empty ones, so these figures depend on its size.", "The shares of the highest filled and the lowest empty state are means over any states that are degenerate with them. Those within 0.3 eV can differ, since a flatter band nearby can outweigh that state.", "The rest of the states lies in shells that aren't named, such as most elements' outer s, or in no orbital, as between the atoms. Most metals' empty p shells aren't projected on, so their neighbours' counts and shares take in part of that weight.", "The remaining notes are on the crystal's structure and ground state.", "In our tests on oxides, the gap in r²SCAN with a U missed measured ones by 0.5 eV on average, and was about as often too wide as too narrow.", "r²SCAN+U can choose the wrong magnetic order, or give one to a crystal that really has none."], "caution": "The crystal's structure or ground state is in some doubt; see the notes after the results.", "values": {"filled_shells": {"Cr 3d": {"electrons_per_atom": 3.9, "centre_eV": -4.18, "lower_mark_eV": -6.6, "upper_mark_eV": -0.9}, "P 3p": {"electrons_per_atom": 1.0, "centre_eV": -5.51, "lower_mark_eV": -6.8, "upper_mark_eV": -2.5}, "O 2p": {"electrons_per_atom": 4.8, "centre_eV": -3.37, "lower_mark_eV": -6.8, "upper_mark_eV": -0.9}}, "shares_within_0.3_eV_of_the_valence_band_top_percent": {"O 2p": 64, "Cr 3d": 33, "P 3p": 1, "the rest": 3}, "shares_within_0.3_eV_of_the_conduction_band_bottom_percent": {"Cr 3d": 53, "O 2p": 40, "P 3p": 1, "the rest": 6}, "shares_of_the_highest_filled_state_percent": {"O 2p": 61, "Cr 3d": 36, "the rest": 2}, "shares_of_the_lowest_empty_state_percent": {"Cr 3d": 55, "O 2p": 38, "P 3p": 1, "the rest": 6}}, "structure": {"cell": {"a": 7.92, "b": 6.003, "c": 7.062}, "sites": [["Cr", "4c", 0.1891, 0.25, 0.2089], ["P", "4c", 0.3804, 0.25, 0.6081], ["O", "4c", 0.0514, 0.25, 0.9927], ["O", "4c", 0.2329, 0.25, 0.4685], ["O", "4c", 0.3688, 0.25, 0.1273], ["O", "8d", 0.1325, 0.5485, 0.2422]], "relaxed_in": "r²SCAN+U (U = 1 eV on Cr)", "starting_structure": "a calculated one from the Alexandria database"}, "ground_state": {"method": "r²SCAN+U", "program": "our DFT code", "energy_above_hull_meV_per_atom": 32, "magnetic_order": "antiferromagnetic"}, "notes_on_the_results": {"notes": ["The remaining notes are on the crystal's structure and ground state.", "Another structure of this formula, one from the Materials Project in space group P4/n, lies 6 meV per atom below the crystal.", "The electrons with a U may settle in several states, and this is the lowest that a search found in this cell."]}, "run_times": {"this_property": ["Our DFT code, r²SCAN+U single point with density of states (28 atoms, 4×4×4 k-mesh, 504-point k-mesh for the density of states, spin-polarised): 2.4 min on 16 vCPUs (AMD EPYC)."]}}